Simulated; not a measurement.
{"formula": "C13H16O2", "space_group": "C2", "property": "orbital make-up of the electronic states", "method": {"name": "r²SCAN+rVV10, with Löwdin's projections of the states", "program": "our DFT code", "known_error": "In our tests on 61 crystals, our DFT code and VASP agreed within 0.05 eV on a centre and 1 point on a share nine times in ten, but another choice of orbitals often changes a share by 10 to 60% of itself, and typically moves a centre by 0.1 eV, or by 0.3 for an early metal's d and 0.7 for a metal's p."}, "notes": ["Our DFT code projects the states on free atoms' orbitals, made orthogonal by Löwdin's method, and our own script averages over energy, so counts and shares are approximate.", "A shell's centre is the mean energy of the middle 80% of its filled states, over all its element's atoms, and its marks are the means around their 10% and 90% points. Its count includes its share of the bonds, so a formally empty shell has one too.", "What a shell has below the lowest energy that is counted, as in the 2s bands of N, O and F, is left out, so its count can be short.", "Energies are from the valence-band top, and states are counted down to −12 eV. A shell may have gaps between its marks, so its centre is a mean and needn't be a level. Weight in a distant band can pull a mark far out, and the centre too.", "The shares of the highest filled and the lowest empty state are means over any states that are degenerate with them. Those within 0.3 eV can differ, since a flatter band nearby can outweigh that state.", "The rest of the states lies in shells that aren't named, such as most elements' outer s, or in no orbital, as between the atoms.", "The remaining notes are on the crystal's structure and ground state.", "In a crystal of molecules, the gap in r²SCAN+rVV10 was typically 35 to 45% narrower than by G₀W₀ in our tests."], "values": {"filled_shells": {"C 2p": {"electrons_per_atom": 2.9, "centre_eV": -4.51, "lower_mark_eV": -8.9, "upper_mark_eV": -1.1}, "H 1s": {"electrons_per_atom": 0.7, "centre_eV": -5.07, "lower_mark_eV": -9.6, "upper_mark_eV": -2.3}, "O 2p": {"electrons_per_atom": 4.7, "centre_eV": -3.49, "lower_mark_eV": -7.6, "upper_mark_eV": -0.4}}, "shares_within_0.3_eV_of_the_valence_band_top_percent": {"C 2p": 50, "O 2p": 44, "H 1s": 4, "the rest": 2}, "shares_within_0.3_eV_of_the_conduction_band_bottom_percent": {"C 2p": 56, "O 2p": 25, "H 1s": 11, "the rest": 8}, "shares_of_the_highest_filled_state_percent": {"O 2p": 48, "C 2p": 45, "H 1s": 5, "the rest": 2}, "shares_of_the_lowest_empty_state_percent": {"C 2p": 53, "O 2p": 23, "H 1s": 13, "the rest": 12}}, "structure": {"cell": {"a": 20.804, "b": 5.479, "c": 10.22, "beta": 112.92}, "sites": [["C", "4c", 0.0193, 0, 0.2141], ["C", "4c", 0.0439, 0.0376, 0.374], ["C", "4c", 0.064, 0.807, 0.1827], ["C", "4c", 0.1157, 0.4787, 0.8211], ["C", "4c", 0.1218, 0.1042, 0.4417], ["C", "4c", 0.131, 0.4897, 0.9662], ["C", "4c", 0.1376, 0.6639, 0.7548], ["C", "4c", 0.1411, 0.8818, 0.2413], ["C", "4c", 0.1684, 0.6859, 0.047], ["C", "4c", 0.1662, 0.9309, 0.3986], ["C", "4c", 0.174, 0.8618, 0.8348], ["C", "4c", 0.1876, 0.6987, 0.2054], ["C", "4c", 0.1891, 0.8732, 0.9796], ["H", "4c", 0.0138, 0.1809, 0.3987], ["H", "4c", 0.0356, 0.945, 0.83], ["H", "4c", 0.0231, 0.1726, 0.163], ["H", "4c", 0.0348, 0.8695, 0.4224], ["H", "4c", 0.0473, 0.7758, 0.0689], ["H", "4c", 0.0586, 0.6322, 0.2297], ["H", "4c", 0.0878, 0.3221, 0.7607], ["H", "4c", 0.1152, 0.3425, 0.0179], ["H", "4c", 0.1293, 0.2845, 0.4031], ["H", "4c", 0.1274, 0.6529, 0.6424], ["H", "4c", 0.1413, 0.1116, 0.5575], ["H", "4c", 0.1448, 0.0592, 0.1944], ["H", "4c", 0.1921, 1.006, 0.7854], ["H", "4c", 0.2187, 1.0265, 0.0413], ["H", "4c", 0.221, 0.4433, 0.3507], ["H", "4c", 0.2414, 0.7671, 0.2554], ["O", "4c", 0.1828, 0.4634, 0.258], ["O", "4c", 0.219, 0.8365, 0.484]], "relaxed_in": "r²SCAN+rVV10", "starting_structure": "a measured one from the Crystallography Open Database"}, "ground_state": {"method": "r²SCAN+rVV10", "program": "our DFT code", "energy_above_hull_meV_per_atom": 138, "magnetic_order": "none"}, "notes_on_the_results": {"notes": ["The remaining notes are on the crystal's structure and ground state.", "Its volume ends 7% smaller than in the measured structure from which it began. The calculation leaves out thermal and zero-point expansion."]}, "run_times": {"this_property": ["Our DFT code, r²SCAN+rVV10 single point with density of states (62 atoms, 75 k-points, 726-point k-mesh for the density of states): 6.0 min on 16 vCPUs (Intel Xeon)."]}}